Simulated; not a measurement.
{"formula": "Co6BP", "space_group": "C2", "property": "electric field gradients and quadrupole couplings", "method": {"name": "r²SCAN", "program": "dft", "known_error": "In our tests on 74 crystals, none a known magnet or with a U, 83 quadrupole couplings lay typically 10% from the measured ones, but small ones can be far off, and in four salts with nearly degenerate d orbitals Fe's Mössbauer splittings were mostly 1.6 to 3 times too large."}, "notes": ["The gradients are for atoms at rest. Vzz is the tensor's principal value of largest size. A coupling is the size of eQVzz/h, for the isotope's tabulated quadrupole moment Q (Stone, IAEA, INDC(NDS)-0833, 2021). A site's number counts its element's sites in the structure's order.", "The gradients are those of the magnetic state, whose order, uneven filling of the orbitals or slight distortion can give a site a gradient or an asymmetry that the structure's symmetry forbids. Where it makes a site's atoms differ, the largest is given. An NQR line leaves out the hyperfine field of that order, which would split it.", "The remaining notes are on the crystal's structure and ground state.", "r²SCAN puts the magnetic metals Cr, Fe and Co too low in energy beside many of their compounds, so one that has been made can seem unstable, most of all where that element is among its competing phases.", "r²SCAN can give a metal moments that are too large, or that the real one lacks, and can choose the wrong order."], "caution": "Some of these results are doubtful; see the notes after them.", "structure": {"cell": {"a": 12.041, "b": 4.278, "c": 8.339, "beta": 132.4}, "sites": [["Co", "4c", 0.0292, 0, 0.3856], ["Co", "4c", 0.0797, 0.2333, 0.9683], ["Co", "4c", 0.1, 0.7709, 0.1928], ["Co", "4c", 0.1383, 0.4789, 0.6492], ["Co", "4c", 0.1717, 0.7484, 0.952], ["Co", "4c", 0.208, 0.2744, 0.4025], ["B", "4c", 0.0222, 0.5077, 0.3133], ["P", "4c", 0.2105, 0.9846, 0.7474]], "relaxed_in": "r²SCAN", "starting_structure": "a calculated one from the Materials Project"}, "values": {"sites": {"Co1": {"Vzz_1e21_V_per_m2": 3.93, "asymmetry": 0.44, "isotope": "59Co", "quadrupole_coupling_size_MHz": 39.9, "highest_NQR_line_MHz": 8.38}, "Co2": {"Vzz_1e21_V_per_m2": -3.41, "asymmetry": 0.96, "isotope": "59Co", "quadrupole_coupling_size_MHz": 34.6, "highest_NQR_line_MHz": 6.68}, "Co3": {"Vzz_1e21_V_per_m2": 4.36, "asymmetry": 0.27, "isotope": "59Co", "quadrupole_coupling_size_MHz": 44.3, "highest_NQR_line_MHz": 9.42}, "Co4": {"Vzz_1e21_V_per_m2": 3.45, "asymmetry": 0.62, "isotope": "59Co", "quadrupole_coupling_size_MHz": 35.1, "highest_NQR_line_MHz": 7.2}, "Co5": {"Vzz_1e21_V_per_m2": 1.27, "asymmetry": 0.49, "isotope": "59Co", "quadrupole_coupling_size_MHz": 12.9, "highest_NQR_line_MHz": 2.7}, "Co6": {"Vzz_1e21_V_per_m2": 4.87, "asymmetry": 0.52, "isotope": "59Co", "quadrupole_coupling_size_MHz": 49.5, "highest_NQR_line_MHz": 10.3}, "B": {"Vzz_1e21_V_per_m2": 0.44, "asymmetry": 0.31, "Vzz_axis": "at 79° to its shortest bond (to Co)", "isotope": "11B", "quadrupole_coupling_size_MHz": 0.43, "highest_NQR_line_MHz": 0.219}, "P": {"Vzz_1e21_V_per_m2": -1.96, "asymmetry": 0.82}}}, "ground_state": {"method": "r²SCAN", "program": "dft", "energy_above_hull_meV_per_atom": 72, "magnetic_order": "ferromagnetic"}, "notes_on_the_results": {"notes": ["By Löwdin's projections, B's p orbital along the axis of Vzz holds 0.94 electrons, and the two across it 0.99 each on average. These counts move charge from anions to cations, so they compare only between sites with like neighbours, and to about 0.03 electron. In our tests an imbalance of under 0.2 electron followed the gradient poorly.", "At Co1, Co2, Co3, Co4, Co5, Co6 and P, a coarser mesh of k-points may change the gradient by up to a quarter, or by 0.04 × 10²¹ V/m² where it is small.", "Where the asymmetry is near 1, Vzz's sign and axis say little."]}, "run_times": {"this_property": ["r²SCAN single point with electric field gradients, 2 runs (16 atoms, spin-polarised): 5.1 min (576 k-points) and 9.4 min (1,176 k-points) on 16 vCPUs (Intel Xeon).", "r²SCAN single point (16 atoms, 576 k-points, spin-polarised): 2.2 min on 16 vCPUs (AMD EPYC).", "Together these used 4.4 vCPU-hours."]}}